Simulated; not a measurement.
{"material": "amorphous Si₃₇Ge₈Se₅₅", "family": "selector and phase-change alloys", "design": {"base": "Se", "second": "Ge", "second_percent": 8, "third": "Si", "third_percent": 37, "fourth": null, "fourth_percent": 0}, "nominal_atomic_percent": {"Ge": 8.0, "Se": 55.0, "Si": 37.0}, "method": "One cell of this glass, which learned potentials quenched from the melt and DFT then relaxed. One cell's values scatter about the glass's. The melts were cooled under a load, which was chosen to bring six trial glasses near their measured densities. So fast a quench leaves more disorder than a real glass has, and the composition may really crystallise or unmix. VASP then calculated the cells in r²SCAN+rVV10 at one k-point, without spin. A cell counts as relaxed if no force is over 0.15 eV/Å. A learned potential proposes how the ions follow a strain or a field, and directions in which it slides are pinned. That can leave one cell's modulus a fifth too high. The moduli are Voigt's averages, an upper bound. Neighbours are counted within 0.4 Å of the sum of their covalent radii but not across four-membered rings, and their means are over the atoms. The mean bond length averages each kind of bond's median. The formation energy is from the elements' crystals and molecules, whose runs had their own cutoff and k-meshes, with no correction. The electrons' responses are plain r²SCAN's. The spectrum is of independent electrons on a finer mesh, with the empty bands raised by HSE06's shift. Tauc's line is fitted where α is 100,000 to 400,000 per cm. The index is at 1550 nm, from that spectrum alone. The index leaves out the defects' absorption, below the Tauc gap or under 0.25 eV in r²SCAN. A nearly gapless cell's index can be a fifth from the others'.", "check_against_measurements": {"summary": "Against measurements on chalcogenide films and glasses, this method's mean error, and its root-mean-square error in a change, were: density 3% low and 4% (32 cases, and 1 with no value); Young's modulus 14% low and 20% (32 cases); index 7% high and 11% (18 cases); dielectric constant κ 4% high and 24% (8 cases, and 2 with no value); Tauc gap 22% low and 29% (27 cases). Over amorphous materials of all sorts, they were 1% high and 2% for 50 bond lengths, and 1% high and 13% for 53 coordination numbers. Between like materials the Tauc gap did no better than predicting no change. There were too few cases to judge dielectric constant κ. No formation energy or thermal conductivity was compared.", "properties": {"density": {"bar": "met", "least_change_taken_as_resolved": "10%"}, "Young's modulus": {"bar": "missed, with an error in a change of 20%, against a bar of 13% and 44% for predicting no change", "least_change_taken_as_resolved": "22%"}, "refractive index": {"bar": "missed, with an error in a change of 11%, against a bar of 3.5% and 22% for predicting no change", "least_change_taken_as_resolved": "13%"}, "mean bond length": {"bar": "missed, with an error in a change of 2.7% among films, against a bar of 2% and 22% for predicting no change", "least_change_taken_as_resolved": "4%"}, "mean coordination number": {"bar": "missed, with an error in a change of 13% (15% among films), against a bar of 10% and 69% for predicting no change", "least_change_taken_as_resolved": "17%"}}, "failed": {"Tauc gap, between like materials": "an error in a change of 29%, against a bar of 9% and 24% for predicting no change"}}, "atoms_in_the_cell": {"Ge": 8, "Se": 55, "Si": 37}, "density_g_per_cm3": 3.594, "youngs_modulus_gpa": 29.545, "mean_coordination": 2.86, "mean_bond_length_angstrom": 2.338, "formation_energy_ev_per_atom": -0.263, "static_dielectric_constant": 8.893, "refractive_index": 2.524, "tauc_gap_ev": 1.946, "bulk_modulus_gpa": 20.873, "shear_modulus_gpa": 11.686, "electronic_dielectric_constant": 6.398, "hse06_gap_between_levels_at_gamma_ev": 1.411, "failures": [], "structure_from_the_learned_potential": {"cubic_cell_side_angstrom": 14.066, "positions_angstrom": {"Ge": [[1.433, 13.126, 10.978], [8.982, 1.744, 1.178], [13.695, 1.591, 5.283], [6.148, 9.489, 7.332], [0.868, 7.246, 0.088], [12.519, 10.113, 11.192], [9.276, 4.949, 1.45], [7.745, 8.968, 5.471]], "Se": [[3.804, 4.392, 6.394], [10.156, 4.354, 13.089], [13.001, 12.742, 11.212], [14.016, 13.156, 0.259], [8.003, 11.138, 12.541], [7.268, 5.106, 4.462], [6.792, 11.748, 7.978], [7.045, 3.849, 1.074], [4.943, 1.933, 12.755], [4.973, 12.241, 0.049], [7.027, 2.186, 6.554], [10.487, 8.093, 4.182], [6.538, 0.268, 9.847], [9.704, 12.299, 4.811], [13.871, 9.091, 3.379], [11.996, 9.552, 0.221], [6.923, 5.701, 7.884], [12.437, 11.961, 7.415], [11.29, 1.562, 5.034], [7.711, 3.766, 10.788], [1.166, 5.174, 10.485], [12.265, 2.979, 1.563], [1.553, 10.536, 12.285], [0.433, 6.638, 6.207], [5.803, 12.207, 4.344], [1.596, 3.028, 0.073], [11.746, 3.911, 9.01], [0.379, 1.212, 7.541], [1.138, 12.158, 5.358], [4.72, 10.176, 10.887], [8.117, 10.681, 2.154], [1.858, 12.092, 8.852], [10.559, 0.59, 9.111], [7.398, 7.922, 10.436], [0.473, 8.744, 9.027], [4.463, 3.005, 9.255], [7.333, 0.343, 2.385], [3.872, 10.286, 6.486], [2.676, 6.621, 3.612], [3.16, 9.998, 2.776], [4.003, 0.144, 6.893], [8.744, 0.708, 12.961], [11.12, 7.934, 7.818], [6.211, 8.572, 14.009], [3.804, 6.97, 9.0], [9.313, 7.304, 0.666], [4.101, 3.102, 3.022], [10.808, 13.517, 1.756], [11.332, 4.715, 5.539], [4.904, 5.76, 12.326], [3.028, 13.913, 2.437], [12.058, 6.938, 11.424], [5.891, 8.256, 3.983], [13.033, 2.113, 12.032], [10.365, 10.847, 10.065]], "Si": [[6.145, 4.28, 6.258], [12.381, 7.333, 3.152], [11.585, 12.637, 9.418], [6.638, 9.471, 11.865], [0.425, 2.507, 1.984], [1.903, 7.37, 10.26], [13.829, 13.525, 4.147], [13.214, 7.08, 8.056], [11.256, 2.266, 10.556], [11.566, 7.342, 0.862], [0.04, 9.296, 1.134], [6.744, 10.883, 0.377], [0.564, 3.613, 4.134], [5.542, 1.362, 8.093], [3.189, 11.856, 1.484], [11.441, 13.583, 4.016], [2.81, 4.404, 4.341], [12.925, 6.121, 13.418], [12.38, 3.799, 13.494], [10.364, 6.712, 5.999], [0.399, 13.003, 7.361], [13.224, 5.539, 4.566], [3.364, 4.068, 1.091], [0.767, 0.138, 2.156], [1.195, 11.236, 0.397], [6.003, 2.27, 10.786], [4.827, 10.16, 4.304], [9.339, 2.557, 11.87], [13.057, 5.589, 9.843], [2.232, 8.258, 12.447], [5.215, 3.966, 13.755], [5.167, 12.3, 6.535], [5.402, 8.559, 9.408], [2.758, 6.314, 1.347], [4.065, 7.415, 13.725], [8.033, 6.604, 6.073], [8.856, 12.807, 2.736]]}}, "structure_relaxed_by_dft": {"cubic_cell_side_angstrom": 14.019, "positions_angstrom": {"Ge": [[1.057, 13.371, 11.092], [9.115, 1.577, 1.234], [13.591, 1.693, 5.268], [6.12, 9.398, 7.352], [0.938, 7.242, 13.992], [12.262, 10.153, 11.069], [9.338, 4.914, 1.508], [7.7, 8.993, 5.456]], "Se": [[3.802, 4.335, 6.42], [10.101, 4.287, 13.077], [12.558, 12.697, 11.34], [13.905, 13.205, 0.37], [7.946, 11.088, 12.591], [7.299, 5.064, 4.523], [6.789, 11.692, 7.939], [7.131, 3.742, 1.248], [5.066, 1.824, 12.839], [4.965, 12.197, 0.117], [7.033, 2.144, 6.637], [10.32, 7.889, 4.005], [6.452, 0.128, 9.875], [9.674, 12.268, 4.89], [13.685, 9.208, 3.226], [11.913, 9.542, 0.045], [6.954, 5.675, 7.92], [12.326, 11.974, 7.518], [11.191, 1.679, 4.793], [7.755, 3.598, 10.668], [1.121, 5.03, 10.356], [12.276, 2.872, 1.47], [1.51, 11.05, 12.019], [0.545, 6.79, 6.087], [5.704, 12.152, 4.327], [1.704, 2.87, 0.058], [11.548, 3.986, 8.898], [0.268, 1.35, 7.533], [1.073, 12.194, 5.446], [4.689, 10.116, 10.849], [8.027, 10.543, 2.248], [1.717, 12.212, 8.985], [10.53, 0.748, 8.916], [7.444, 7.938, 10.407], [0.58, 8.66, 9.065], [4.457, 2.946, 9.316], [7.332, 0.308, 2.409], [3.849, 10.199, 6.498], [2.705, 6.583, 3.581], [3.078, 9.939, 2.737], [3.962, 0.118, 6.888], [8.824, 0.603, 12.913], [11.237, 8.118, 7.645], [6.137, 8.484, 13.982], [3.866, 6.802, 9.048], [9.273, 7.218, 0.601], [4.154, 3.117, 3.014], [10.744, 13.294, 1.757], [11.458, 4.786, 5.596], [5.445, 5.609, 12.326], [3.012, 13.859, 2.459], [11.998, 6.836, 11.335], [5.838, 8.178, 4.039], [13.094, 2.265, 11.804], [10.054, 10.888, 9.949]], "Si": [[6.152, 4.238, 6.31], [12.331, 7.349, 3.026], [11.314, 12.689, 9.442], [6.599, 9.422, 11.874], [0.477, 2.521, 1.981], [1.962, 7.219, 10.309], [13.745, 13.547, 4.224], [13.276, 7.123, 7.967], [11.217, 2.334, 10.452], [11.531, 7.329, 0.737], [0.041, 9.309, 0.954], [6.663, 10.74, 0.444], [0.598, 3.664, 4.106], [5.499, 1.287, 8.129], [3.133, 11.816, 1.463], [11.37, 13.552, 4.018], [2.854, 4.398, 4.346], [12.942, 6.084, 13.307], [12.354, 3.79, 13.392], [10.382, 6.744, 5.995], [0.323, 13.066, 7.455], [13.272, 5.638, 4.502], [3.414, 4.045, 1.055], [0.763, 0.169, 2.242], [1.183, 11.31, 0.224], [6.007, 2.152, 10.81], [4.744, 10.091, 4.278], [9.36, 2.47, 11.846], [13.007, 5.564, 9.706], [2.396, 8.239, 12.369], [5.385, 3.881, 13.79], [5.122, 12.224, 6.536], [5.383, 8.454, 9.432], [2.739, 6.279, 1.286], [4.017, 7.076, 13.465], [8.029, 6.619, 6.103], [8.778, 12.661, 2.797]]}}, "run_times": ["melt and quench on a learned NEP in LAMMPS, and an anneal on PET-MAD-S 1.6, 6 runs (100 atoms): 1,451 to 1,499 s each on 4 vCPUs (AMD EPYC).", "r²SCAN+rVV10 relaxation in VASP, 6 runs (100 atoms): 533 to 1,262 s each on 16 vCPUs (AMD EPYC).", "r²SCAN response to a field in VASP, 4 runs (100 atoms): 797 to 1,619 s each on 16 vCPUs (AMD EPYC, Intel Xeon).", "r²SCAN+rVV10 force constants in VASP, 4 runs (100 atoms): 374 to 1,028 s each on 16 vCPUs (AMD EPYC, Intel Xeon).", "r²SCAN+rVV10 elastic constants in VASP, 6 runs (100 atoms): 660 to 1,510 s each on 16 vCPUs (AMD EPYC, Intel Xeon).", "HSE06 levels in VASP, 4 runs (100 atoms): 98 to 235 s each on 16 vCPUs (AMD EPYC, Intel Xeon).", "r²SCAN optical spectrum in VASP, 4 runs (100 atoms): 306 to 551 s each on 16 vCPUs (AMD EPYC, Intel Xeon)."]}